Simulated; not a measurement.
{"formula": "SrMnSb2", "space_group": "P4/nmm", "property": "relaxed structure and formation energy", "method": {"name": "r²SCAN+rVV10", "program": "dft", "known_error": "On compounds with a large volume per atom in our tests, it missed measured formation enthalpies by 0.06 eV per atom and volumes by 1.7% on average. Its competing phases and elements may have used one too. Put on one zero, their energies agreed within 0.13 meV per atom in nine of ten, but about one magnetic run in fifty ended in another state."}, "notes": ["A learned potential took the relaxation's first steps, and DFT finished it. No distortion of lower symmetry was looked for, except any that an order of spins or orbitals brings, so the crystal may be unstable against one.", "The values with spin–orbit coupling rest on a further run, with no atom moved and the spins started along c. All the others leave it out.", "The hull is built from a list of measured and predicted phases of these elements, in the same method. Most of those were relaxed by a learned potential and then loosely by DFT, which in a few left the potential's cell as it was.", "In our tests the cohesive energies of 22 transition metals missed by 0.4 eV per atom on average, and a compound carries its elements' errors in proportion.", "The states at the Fermi level are averaged over about 0.1 eV.", "A label such as Sb1 counts that element's sites, in the structure's order.", "r²SCAN+rVV10 can give a metal moments that are too large, or that the real one lacks, and can choose the wrong order."], "caution": "Some of these results are doubtful; see the notes after them.", "values": {"formation_energy_eV_per_atom": -0.761, "energy_above_hull_meV_per_atom": 0, "cohesive_energy_eV_per_atom": 3.51, "band_gap_eV": 0.0, "states_at_fermi_level_per_eV_per_atom": 0.15, "unenhanced_sommerfeld_coefficient_mJ_per_K2_per_mol_of_atoms": 0.35, "density_g_per_cm3": 5.75, "volume_Å3_per_atom": 27.89, "magnetic_order": "antiferromagnetic", "kind_of_order_is_decided_in_this_method": true, "net_moment_μB_per_formula_unit": 0.0, "formation_energy_with_spin_orbit_eV_per_atom": -0.762, "band_gap_with_spin_orbit_eV": 0.0, "states_at_fermi_level_with_spin_orbit_per_eV_per_atom": 0.16, "dimensions_of_bonding": 3, "is_polar": false, "nearest_neighbours_Å": {"Mn–Sb": 2.75, "Sb–Sb": 3.11, "Sr–Sb": 3.42}, "neighbours": {"Sr": "8 Sb (4 at 3.42 and 4 at 3.45 Å) and 4 Mn at 3.85 Å", "Mn": "4 Sb at 2.75 Å, 4 Mn at 3.11 Å and 4 Sr at 3.85 Å", "Sb1": "4 Sb at 3.11 Å and 4 Sr at 3.42 Å", "Sb2": "4 Mn at 2.75 Å and 4 Sr at 3.45 Å"}, "lowest_mixture_of_other_formulas": [{"formula": "SrMn2Sb2", "space_group": "P-3m1", "share_of_atoms": 0.625, "formation_energy_eV_per_atom": -0.662, "structure_is_from": "the Materials Project"}, {"formula": "SrSb2", "space_group": "P2_1/m", "share_of_atoms": 0.375, "formation_energy_eV_per_atom": -0.818, "structure_is_from": "the Materials Project"}], "energy_above_that_mixture_meV_per_atom": -41}, "structure": {"origin_choice": 2, "cell": {"a": 4.391, "c": 11.572}, "sites": [["Sr", "2c", 0.25, 0.25, 0.2734], ["Mn", "2a", 0.75, 0.25, 0], ["Sb", "2b", 0.75, 0.25, 0.5], ["Sb", "2c", 0.25, 0.25, 0.8567]], "relaxed_in": "r²SCAN+rVV10", "before_relaxation": {"source": "a calculated one from the Materials Project", "space_group": "P4/nmm", "origin_choice": 2, "cell": {"a": 4.417, "c": 11.72}, "sites": [["Sr", "2c", 0.25, 0.25, 0.2669], ["Mn", "2a", 0.75, 0.25, 0], ["Sb", "2b", 0.75, 0.25, 0.5], ["Sb", "2c", 0.25, 0.25, 0.8589]]}}, "notes_on_the_results": {"notes": ["The formation energy is relative to fcc Sr (ferromagnetic in r²SCAN+rVV10, unlike the real metal; the moments lower it by about 8 meV per atom), antiferromagnetic δ-Mn (lower in r²SCAN+rVV10 than its usual form) and rhombohedral Sb.", "Another structure of this formula, one from the Materials Project in space group Pnma, lies 2 meV per atom below the crystal, which counts as a tie, and has nearly the same volume.", "The relaxed crystal is itself among the listed phases, one from the Materials Project, and the Materials Project or the COD lists a sample in its space group.", "It has no gap, as the valence and conduction bands overlap, by at least 0.23 eV.", "With spin–orbit coupling it has no gap, as the valence and conduction bands overlap by at least 0.18 eV. Without it there is none, as they overlap by at least 0.23 eV. The two overlaps come from different k-points, so a change in them needn't all be the coupling's."]}, "run_times": {"relaxation_and_ground_state": ["r²SCAN+rVV10 single point, 5 runs (8 atoms, spin-polarised): from 11 s to 22 s (both of those: 196 k-points, light settings) on 4 vCPUs (AMD EPYC), summing to 77 s.", "r²SCAN+rVV10 single point, 8 runs (spin-polarised): from 8 s (16 atoms, 98 k-points, light settings) to 13 s (16 atoms, 128 k-points, light settings) on 16 vCPUs (AMD EPYC), summing to 80 s.", "r²SCAN+rVV10 relaxation, 2 runs (8 atoms, 196 k-points, spin-polarised, 6 steps): 14 to 19 s each on 16 vCPUs (AMD EPYC).", "r²SCAN+rVV10 single point with band energies, 4 runs (8 atoms, 384 k-points, spin-polarised): from 19 s (bands at 78 k-points) to 43 s (bands at 335 k-points) on 16 vCPUs (AMD EPYC), summing to 1.7 min.", "r²SCAN+rVV10 single point with density of states (8 atoms, 147 k-points, 1,176-point k-mesh for the density of states, spin-polarised): 32 s on 16 vCPUs (AMD EPYC).", "r²SCAN+rVV10+SOC single point with density of states (8 atoms, 147 k-points, 1,176-point k-mesh for the density of states): 2.3 min on 16 vCPUs (AMD EPYC).", "r²SCAN+rVV10+SOC single point with band energies (8 atoms, 147 k-points, bands at 14 k-points): 58 s on 16 vCPUs (AMD EPYC).", "Together these used 2.1 vCPU-hours."]}}